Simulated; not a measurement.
{"material": "amorphous Si₆₄Al₂₇Ca₉ oxynitride with 23% N", "nominal_atomic_percent": {"Al": 10.42, "Ca": 3.47, "N": 14.13, "O": 47.29, "Si": 24.69}, "how_its_cells_were_made": "The learned potential PET-MAD-S 1.6 cooled 6 melts of about 98 atoms (starting temperature 3500 to 4100 K) at 77 to 90 K/ps, with its pressure corrected to DFT's, to 45% of their starting temperature, and then to 300 K in a few ps. VASP, in r²SCAN+rVV10 without spin, then relaxed each glass's atoms and volume at 0 K. Springs kept the hot anions from pairing. So fast a quench leaves more disorder than a real glass has, and the composition may really crystallise or unmix.", "cell": "Number 4 of 6. One cell's values scatter about the glass's.", "atoms_in_the_cell": {"Al": 10, "Ca": 3, "N": 14, "O": 47, "Si": 25}, "structure": {"method": "A learned potential's quench, last relaxed in r²SCAN+rVV10 by our DFT code.", "cubic_cell_side_angstrom": 10.815, "positions_angstrom": {"Al": [[1.49, 9.7, 2.9], [9.37, 4.04, 5.19], [2.79, 3.65, 10.16], [5.68, 3.8, 9.93], [7.23, 6.34, 1.59], [2.23, 3.26, 7.19], [10.76, 9.6, 10.09], [7.1, 1.95, 4.17], [9.24, 6.93, 5.98], [8.91, 2.55, 8.24]], "Ca": [[5.04, 9.27, 2.04], [7.7, 0.75, 10.3], [3.73, 6.35, 8.39]], "N": [[3.32, 6.27, 2.12], [7.91, 6.1, 10.68], [1.21, 9.25, 4.66], [4.02, 9.19, 4.79], [4.19, 4.46, 0.1], [1.08, 10.67, 9.17], [6.13, 3.37, 4.9], [8.42, 3.36, 3.63], [10.65, 7.98, 6.78], [5.69, 6.98, 0.7], [0.17, 0.16, 2.49], [9.17, 8.39, 4.8], [7.96, 0.86, 5.35], [2.5, 8.85, 7.37]], "O": [[3.7, 4.19, 4.14], [1.52, 3.91, 5.79], [10.42, 5.49, 5.53], [4.6, 6.55, 4.51], [10.2, 5.22, 9.56], [5.64, 7.69, 6.52], [2.72, 4.26, 8.52], [8.05, 3.77, 9.16], [4.24, 1.57, 4.25], [10.24, 10.67, 6.23], [8.77, 1.47, 1.6], [1.84, 5.98, 4.11], [10.73, 2.98, 2.3], [1.56, 8.49, 1.62], [10.54, 1.89, 4.56], [5.22, 2.62, 8.73], [7.33, 9.61, 7.18], [6.39, 2.62, 0.31], [6.39, 7.99, 9.02], [4.12, 1.89, 1.6], [3.87, 2.69, 6.51], [1.36, 6.84, 8.85], [8.36, 9.95, 2.69], [5.8, 5.46, 9.12], [6.4, 1.39, 2.74], [9.52, 10.28, 0.28], [3.59, 0.62, 8.44], [6.58, 5.23, 2.78], [10.0, 1.88, 9.45], [2.36, 0.2, 6.31], [1.18, 2.07, 7.81], [8.09, 7.01, 7.28], [8.05, 5.32, 5.18], [10.29, 7.97, 10.06], [7.86, 1.15, 8.06], [2.03, 2.05, 3.24], [5.63, 0.78, 6.75], [6.46, 8.47, 3.97], [0.92, 6.14, 0.57], [1.67, 2.38, 10.4], [9.44, 2.75, 6.53], [8.92, 4.01, 0.86], [3.07, 10.54, 2.58], [3.22, 7.09, 10.69], [8.28, 7.39, 2.43], [2.05, 6.37, 6.59], [5.87, 0.06, 0.63]], "Si": [[8.11, 8.54, 3.52], [1.26, 5.45, 5.5], [2.63, 9.52, 5.62], [2.3, 10.52, 7.9], [7.1, 4.52, 4.09], [6.5, 6.67, 9.99], [0.78, 1.58, 9.3], [4.28, 6.02, 0.72], [9.45, 10.79, 1.83], [4.49, 3.02, 4.92], [0.49, 1.71, 3.11], [1.31, 7.63, 7.41], [3.38, 1.27, 2.9], [9.59, 1.21, 5.67], [7.19, 0.35, 6.79], [3.42, 5.75, 3.72], [2.13, 7.07, 1.15], [8.77, 4.76, 10.24], [4.61, 1.63, 7.66], [9.14, 3.01, 2.07], [0.21, 6.55, 9.97], [10.53, 9.14, 5.53], [5.69, 1.53, 1.31], [6.92, 8.06, 7.47], [5.16, 8.03, 4.98]]}}, "density": {"method": "The volume that VASP's r²SCAN+rVV10 gave after the learned potential's quench.", "known_error": "It was 4% from the measured density (root mean square) in 45 oxide glasses and dense films.", "g_per_cm3": 2.68}, "thermal_conductivity": {"method": "Calculated by the harmonic theory of Allen and Feldman, in r²SCAN+rVV10 without spin, by our plane-wave PAW DFT code. That relaxed the cell's atoms again at its volume, to 0.003 eV/Å, and found its force constants by perturbation theory, at 500 eV and Γ. They were interpolated to 4×4×4 wavevectors, with the long-ranged forces of the Born charges. A mode's diffusivity sums its couplings to the others by the heat flux, and we gave that sum's delta function a Gaussian's standard deviation of 1.5 meV, which is four spacings of the lower half of the modes. The modes have Bose–Einstein statistics, and the structure is frozen at every temperature. Anharmonicity, the long free paths of sound waves, any electrons' heat and a film's interfaces are left out.", "known_error": "It usually reads low, and it failed its check on films. For about 55 bulk oxide glasses at room temperature, it gave a median 0.8 of the measured value, and 0.65 to 1.1 for eight in ten. About a quarter of those were measured as diffusivities, which we multiplied by our own heat capacities. For 19 oxide and nitride films the median was 0.8 too, but that range was 0.5 to 1.6, and it predicted the changes between one laboratory's films no better than assuming none. In–Zn and In–Ga–Zn oxides read 0.45 to 0.75, and no oxide of Hf or Zr could be checked. Other temperatures are nearly unchecked, and the cold values can be much lower still, as Si₃N₄'s was at 100 K.", "at_300_k_w_per_m_k": 1.04, "along_x_y_and_z_at_300_k_w_per_m_k": [1.12, 0.997, 1.01], "by_temperature_w_per_m_k": {"100 K": 0.477, "150 K": 0.695, "200 K": 0.849, "250 K": 0.96, "300 K": 1.04, "400 K": 1.16, "500 K": 1.22, "600 K": 1.27}}, "dielectric_response": {"method": "Perturbation theory in r²SCAN+rVV10 by our DFT code, on a shifted 2×2×2 mesh, with the ions' part from the harmonic modes at Γ. One soft mode can dominate that part in a cell.", "known_error": "These weren't themselves checked against measurements. In 356 oxide cells both constants were a median 2% above those of a method in VASP, whose static constant erred by about 25% against measured oxides. That one was 1.6 to 1.8 times too high for five of nine films with much La or Zr, and only 0.4 to 0.6 of the four highest measured constants, those of Nb₂O₅, SrTa₂O₆, LaLuO₃ and a bismuth borate.", "electronic_dielectric_constant": 2.76, "static_dielectric_constant": 7.46, "mean_born_charges_e": {"Al": 2.69, "Ca": 2.45, "N": -2.07, "O": -1.78, "Si": 3.14}}, "run_times": ["r²SCAN+rVV10 relaxation, perturbation theory with a field and Allen–Feldman sums in our DFT code (99 atoms): 351 s on 16 vCPUs (AMD EPYC)."]}